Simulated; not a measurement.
{"formula": "Mg2SeBr2", "space_group": "R-3m", "property": "lattice thermal conductivity", "of": {"temperature_K": 300}, "method": {"name": "the phonons' Boltzmann equation with three-phonon, four-phonon and isotope scattering, and wave-like tunnelling between branches, on forces from r²SCAN+rVV10", "program": "The DFT code, phono3py 4.13 and FourPhonon 1.3, with our own scripts for the force constants", "known_error": "In our test of r²SCAN+rVV10 near 300 K on 14 crystals of layers or chains, and none of molecules, it was typically a factor of 1.4 from the measured value, and mostly too high."}, "notes": ["The crystal is taken as perfectly ordered, and any mixing of its elements on one kind of site, as in a solid solution, would usually lower the conductivity, and greatly if their masses differ widely.", "The conductivity is a mean over directions, for the perfect lattice as it is at 0 K, whether or not that survives to this temperature.", "The force constants were fitted to the forces in 114 randomly displaced supercells, with Born charges found by perturbation theory with r²SCAN.", "Across weak bonds the value is the least sure: in three layered crystals, other random supercells moved it by 11 to 24%, and the ratio of the best direction to the worst by up to 37%.", "The strongest bonds set the cubic forces' share, which says little of a loosely held atom.", "The carriers' medians are weighted by the heat that each mode carries, and that of the free path needn't be the product of the other two. These medians follow whichever modes still carry the heat, so more scattering can raise them.", "The carriers' speed along a direction is only its part that way, and the figures that name no direction are of the mean.", "Branches are counted from the lowest at each wavevector.", "The phonons' mesh has 2,601 wavevectors, and a listed mode's share of the heat is that of all its equivalent wavevectors together. The modes nearest Γ also stand for the longer waves that the mesh misses, so their shares, and those of the lowest frequencies, depend on the mesh.", "Tunnelling between branches is in the conductivity, and is left out of the shares of the heat and of the medians.", "Wavevectors q are in the reciprocal axes of the conventional cell.", "The remaining notes are on the crystal's structure and ground state.", "The gap in r²SCAN+rVV10 is typically 20 to 30% too narrow, by our tests."], "structure": {"cell": {"a": 3.842, "c": 28.182}, "sites": [["Mg", "6c", 0, 0, 0.3895], ["Se", "3a", 0, 0, 0], ["Br", "6c", 0, 0, 0.2243]], "relaxed_in": "r²SCAN+rVV10", "starting_structure": "a calculated one from the Alexandria database"}, "values": {"conductivity_W_per_m_K": 3.6, "conductivity_by_axis_W_per_m_K": {"a": 5.0, "b": 5.0, "c": 0.76}, "isotopically_pure_conductivity_W_per_m_K": 3.7, "conductivity_in_100_nm_grains_W_per_m_K": 2.8, "conductivity_by_axis_within_one_100_nm_grain_W_per_m_K": {"a": 3.9, "b": 3.9, "c": 0.5}, "frequency_below_which_heat_is_carried_in_100_nm_grains_cm-1": {"50%": 68, "90%": 135}, "percent_of_heat_by_the_lowest_three_branches_in_100_nm_grains": 69, "lattice_thermal_diffusivity_mm2_per_s": 2.2, "isochoric_heat_capacity_MJ_per_m3_K": 1.63, "heat_carriers": {"median_free_path_nm": 19, "median_speed_km_per_s": 2.2, "median_lifetime_ps": 7.9, "percent_of_heat_capacity_that_carries_half_the_heat": 2.6}, "heat_carriers_along_the_best_direction": {"median_speed_km_per_s": 1.9, "median_lifetime_ps": 7.7, "percent_of_heat_capacity_that_carries_half_the_heat": 1.9}, "heat_carriers_along_the_worst_direction": {"median_speed_km_per_s": 1.4, "median_lifetime_ps": 29, "percent_of_heat_capacity_that_carries_half_the_heat": 0.1}, "frequency_below_which_heat_is_carried_cm-1": {"50%": 59, "90%": 123}, "percent_of_heat_by_frequency_cm-1": {"0 to 20": 10, "20 to 40": 24, "40 to 60": 17, "60 to 80": 20, "80 to 100": 12, "100 to 120": 6, "120 to 140": 4, "140 to 160": 3, "over 160": 4}, "percent_of_heat_by_branch": {"1": 27, "2": 23, "3": 25, "4": 8, "5": 3, "6": 3, "7 to 15": 12}, "modes_that_carry_the_most_heat": [{"branch": 3, "at": "q = (1/17, 0, 0)", "equivalent_wavevectors": 6, "frequency_cm-1": 27, "speed_km_per_s": 4.5, "lifetime_ps": 32, "percent_of_heat": 3.1}, {"branch": 3, "at": "q = (1/17, 0, 1/3)", "equivalent_wavevectors": 6, "frequency_cm-1": 27, "speed_km_per_s": 4.3, "lifetime_ps": 40, "percent_of_heat": 2.8}, {"branch": 3, "at": "q = (0, 1/17, 1/3)", "equivalent_wavevectors": 6, "frequency_cm-1": 29, "speed_km_per_s": 4.3, "lifetime_ps": 26, "percent_of_heat": 1.8}, {"branch": 2, "at": "q = (1/17, 0, 0)", "equivalent_wavevectors": 6, "frequency_cm-1": 16, "speed_km_per_s": 2.8, "lifetime_ps": 44, "percent_of_heat": 1.6}, {"branch": 2, "at": "q = (0, 1/17, 1/3)", "equivalent_wavevectors": 6, "frequency_cm-1": 17, "speed_km_per_s": 2.6, "lifetime_ps": 59, "percent_of_heat": 1.5}, {"branch": 3, "at": "q = (1/17, 0, 2/3)", "equivalent_wavevectors": 6, "frequency_cm-1": 29, "speed_km_per_s": 3.7, "lifetime_ps": 32, "percent_of_heat": 1.2}, {"branch": 3, "at": "q = (0, 0, 1/3)", "equivalent_wavevectors": 2, "frequency_cm-1": 11, "speed_km_per_s": 2.8, "lifetime_ps": 150, "percent_of_heat": 1.2}, {"branch": 3, "at": "q = (0, 1/17, 2/3)", "equivalent_wavevectors": 6, "frequency_cm-1": 31, "speed_km_per_s": 3.9, "lifetime_ps": 21, "percent_of_heat": 0.9}], "heat_capacity_weighted_anharmonic_linewidth_percent_of_frequency": 3.6, "cubic_forces_at_classical_thermal_displacements_percent_of_harmonic": 22, "four_phonon_percent_of_heat_carrying_phonons_scattering": 7, "tunnelling_percent_of_conductivity": 4}, "ground_state": {"method": "r²SCAN+rVV10", "program": "dft", "energy_above_hull_meV_per_atom": 2, "magnetic_order": "none"}, "notes_on_the_results": {"notes": ["The conductivity would be 8% higher without four-phonon scattering, and 2% lower in the relaxation-time approximation.", "Our own correction for the longest sound waves, which phono3py's mesh samples poorly, gives 6% of the conductivity.", "The grains' walls are taken to scatter every phonon. The conductivity in grains includes 0.15 W/(m K) of tunnelling, which was calculated again with the walls' scattering added to the modes' widths. The values by axis within one grain include tunnelling.", "Tunnelling isn't calculated again for the mean values without four-phonon scattering and with one isotope of each element, but is held at 0.15 W/(m K).", "By the fitted force constants, the lowest optical mode at Γ is 66 cm⁻¹, moving the atoms mostly perpendicular to c, with 90% of its kinetic energy on Br; and the lowest mode of the waves that double the cell, at q = (0, 0, 3/2), is 18 cm⁻¹, moving the atoms mostly perpendicular to c, with 53% of its kinetic energy on Br, 30% on Se and 17% on Mg. Under 40 cm⁻¹ the fit can be off by tens of cm⁻¹, and can hide a weak instability. A mode can be low because its atoms are heavy, so these shares needn't show which atom is held most loosely.", "A separate calculation of its harmonic spectrum, by frozen waves, found no imaginary mode at its own wavevectors."]}, "run_times": {"this_property": ["Drawing of randomly displaced supercells: 1 s on 4 vCPUs (AMD EPYC).", "r²SCAN+rVV10 single point, 114 runs: from 10 s (20 atoms, 2×2×2 k-mesh) to 33 s (30 atoms, 8 k-points) on 4 vCPUs (Intel Xeon), summing to 33 min.", "r²SCAN+rVV10 single point, 4 runs (30 atoms): from 10 s (12 k-points) to 15 s (10 k-points) on 16 vCPUs (Intel Xeon), summing to 48 s.", "r²SCAN DFPT permittivity and Born charges with their ground state (5 atoms, 100 k-points, further k-points of its own for the field's response): 28 s on 4 vCPUs (Intel Xeon).", "phono3py and FourPhonon, phonon Boltzmann transport with three-phonon scattering and randomly sampled four-phonon processes, after a fit of force constants to given forces (5 atoms, 2,601 three-phonon q-points): 4.8 min on 16 vCPUs (AMD EPYC).", "Together these used 3.7 vCPU-hours."]}}